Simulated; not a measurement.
{"formula": "Sc3Pd2Al", "space_group": "P4/mmm", "property": "plasma frequency and Fermi velocity", "method": {"name": "r²SCAN", "program": "The DFT code and BoltzTraP2 26.3.1", "known_error": "In our tests on 28 metals, its plasma frequencies missed the measured ones by 13% in the median and were mostly too high, most of all in the magnets Fe and FeSn, at 1.7 and 2.6 times the measured."}, "notes": ["BoltzTraP2 interpolated the bands from 1125 irreducible k-points. The sums over the Fermi surface are at 300 K, without spin–orbit coupling. The plasma frequency is Drude's, unscreened. All electrons are taken to have one mean free path λ, which isn't calculated. Correlations that make electrons heavier are left out."], "structure": {"cell": {"a": 3.324, "c": 9.999}, "sites": [["Sc", "1a", 0, 0, 0], ["Sc", "2g", 0, 0, 0.3229], ["Pd", "2h", 0.5, 0.5, 0.1672], ["Al", "1d", 0.5, 0.5, 0.5]], "relaxed_in": "r²SCAN", "starting_structure": "a calculated one from the Alexandria database"}, "values": {"plasma_frequency_eV": 4.59, "rms_fermi_velocity_1e5_m_per_s": 4.57, "resistivity_times_mean_free_path_1e-16_ohm_m2": 12.2, "lowest_plasma_frequency_eV": 3.38, "highest_plasma_frequency_eV": 5.09, "resistivity_times_mean_free_path_along_best_axis_1e-16_ohm_m2": 10.7, "resistivity_times_mean_free_path_along_worst_axis_1e-16_ohm_m2": 16.9}, "ground_state": {"method": "r²SCAN", "program": "dft", "energy_above_hull_meV_per_atom": 22, "magnetic_order": "none"}, "notes_on_the_results": {"notes": ["The plasma frequency is 5.09 eV in the ab plane and 3.38 along c, with a root mean square of 4.59. On their own k-mesh, these sums have 0.71 states per eV and atom at the Fermi level.", "The resistivity times λ is 10.7 × 10⁻¹⁶ Ω m² in the ab plane and 16.9 along c, with a harmonic mean of 12.2."]}, "run_times": {"this_property": ["r²SCAN single point with band energies, 5 runs (6 atoms, 392 k-points): from 11 s (bands at 84 k-points) to 24 s (bands at 320 k-points) on 4 vCPUs (AMD EPYC), summing to 99 s.", "r²SCAN single point with band energies, 2 runs (6 atoms, 392 k-points): 8 s (bands at 459 k-points) and 12 s (bands at 1,125 k-points) on 16 vCPUs (AMD EPYC).", "BoltzTraP2, band interpolation and Boltzmann transport, 4 runs (6 atoms, 6 bands): from 6 s (84 irreducible k-points) to 16 s (1,125 irreducible k-points) on 4 vCPUs (AMD EPYC), summing to 37 s.", "Together these used 14 vCPU-minutes."]}}